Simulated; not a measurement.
{"formula": "Ba2V2F11", "space_group": "P3_2", "property": "band gap", "method": {"name": "HSE06, without phonons or spin–orbit coupling", "program": "dft", "known_error": "In our tests on 44 magnetic insulators of 3d metals, HSE06 missed the measured gap, mostly an edge of absorption, by 0.7 eV on average, and was usually too wide."}, "notes": ["HSE06 can hold up moments and open a false gap in a compound that is really a metal, as many with one d electron or a mixed valence are.", "The remaining notes are on the crystal's structure and ground state.", "r²SCAN+U can choose the wrong magnetic order, or give one to a crystal that really has none."], "caution": "The crystal's structure or ground state is in some doubt; see the notes after the results.", "values": {"band_gap_eV": 1.91, "gap_type": "direct", "valence_top_at": "Γ", "conduction_bottom_at": "Γ", "least_direct_gap_eV": 1.91, "sizes_of_the_largest_moments_within_atomic_spheres_μB": {"V": 1.47}}, "structure": {"cell": {"a": 9.236, "c": 10.83}, "sites": [["Ba", "3a", 0.1128, -0.0121, 0], ["Ba", "3a", 0.5147, 0.1721, 0.7573], ["V", "3a", 0.0476, 0.5574, 0.8618], ["V", "3a", 0.3425, 0.0932, 0.3734], ["F", "3a", -0.1461, 0.3625, 0.1603], ["F", "3a", 0.0853, 0.438, 0.7539], ["F", "3a", -0.0339, 0.1671, 0.4428], ["F", "3a", -0.0326, 0.646, -0.0241], ["F", "3a", 0.1177, 0.4661, 0.9909], ["F", "3a", 0.1658, 0.0003, 0.4822], ["F", "3a", 0.2495, 0.4864, 0.5224], ["F", "3a", 0.1896, 0.0424, 0.2418], ["F", "3a", 0.4333, 0.2215, 0.9782], ["F", "3a", 0.3782, 0.3268, 0.4], ["F", "3a", 0.653, 0.48, 0.5746]], "relaxed_in": "r²SCAN+U (U = 1 eV on V)", "starting_structure": "a calculated one from the Materials Project"}, "ground_state": {"method": "r²SCAN+U", "program": "dft", "energy_above_hull_meV_per_atom": 105, "band_gap_eV": 0.48, "magnetic_order": "ferromagnetic", "kind_of_order_is_decided_in_this_method": false}, "notes_on_the_results": {"notes": ["Both edges belong to the majority spin.", "The conduction bands are as low at M, to within 0.01 eV.", "The remaining notes are on the crystal's structure and ground state.", "The crystal's relaxation moved far from the starting structure.", "The magnetic order is undecided, since the lowest states are too close to rank with confidence."]}, "run_times": {"this_property": ["HSE06 single point with band energies (45 atoms, 12 k-points, bands at 4 k-points, spin-polarised): 11 min on 32 vCPUs (Intel Xeon)."]}}